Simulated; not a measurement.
{"formula": "Er2S3", "space_group": "P2_1/m", "property": "effective masses", "method": {"name": "r²SCAN without spin–orbit coupling or phonons, as the bare bands' conductivity masses, averaged over each edge's carriers at 300 K", "program": "Our DFT code and BoltzTraP2 26.3.1", "known_error": "We have no test with 4f electrons in the core, and in our tests against HSE06 with spin–orbit coupling, r²SCAN's mean masses were 8% off for the electrons of 12 semiconductors and 13% off for the holes of nine, which were mostly too light."}, "notes": ["A carrier's mass is the harmonic mean over directions.", "The distance to the next band is the least at one k-point, among the states within 0.1 eV of the edge.", "Real 4f levels, which are left out, can lie within the gap, and then take the place of a band edge.", "The remaining notes are on the crystal's structure and ground state.", "A real form can lie above another if it is made at high pressure or temperature. DFT can also misrank two forms, as r²SCAN puts rutile above anatase, and hcp Co above bcc.", "Er is calculated as trivalent, with its 4f electrons held in the core, so their moment and levels are left out. Its PAW file is pslibrary's, regenerated with an added f projector that was set by agreement with VASP.", "The gap in r²SCAN is typically 20 to 30% too narrow, by our tests."], "caution": "The crystal's structure or ground state is in some doubt; see the notes after the results.", "values": {"electron_mass_mₑ": 0.63, "electron_masses_by_direction_mₑ": {"along b": 0.33, "at 4° from the normal to the bc plane": 0.8, "at 4° from c": 2.4}, "electron_density_of_states_mass_mₑ": 0.71, "effective_density_of_conduction_states_at_300_K_per_cm3": 1.5e+19, "conduction_bottom_at": "Γ", "distance_to_the_next_conduction_band_eV": 0.11, "hole_mass_mₑ": 1.1, "hole_masses_by_direction_mₑ": {"at 11° from [10−1]": 0.79, "along b": 1.1, "at 19° from [101]": 2.2}, "hole_density_of_states_mass_mₑ": 1.1, "effective_density_of_valence_states_at_300_K_per_cm3": 2.8e+19, "valence_top_at": "Γ", "distance_to_the_next_valence_band_eV": 0.12}, "structure": {"cell": {"a": 10.077, "b": 3.975, "c": 17.489, "beta": 98.64}, "sites": [["Er", "2e", 0.0131, 0.25, 0.1006], ["Er", "2e", 0.3112, 0.25, 0.4797], ["Er", "2e", 0.3124, 0.25, 0.7793], ["Er", "2e", 0.3758, 0.25, 0.0701], ["Er", "2e", 0.6699, 0.25, 0.7183], ["Er", "2e", 0.9515, 0.25, 0.3852], ["S", "2e", 0.1328, 0.25, 0.969], ["S", "2e", 0.1815, 0.25, 0.3187], ["S", "2e", 0.2309, 0.25, 0.6273], ["S", "2e", 0.4477, 0.25, 0.9247], ["S", "2e", 0.4928, 0.25, 0.2322], ["S", "2e", 0.5485, 0.25, 0.5759], ["S", "2e", 0.7898, 0.25, 0.8681], ["S", "2e", 0.8624, 0.25, 0.2174], ["S", "2e", 0.8844, 0.25, 0.5323]], "relaxed_in": "r²SCAN", "starting_structure": "a measured one from the Crystallography Open Database"}, "ground_state": {"method": "r²SCAN", "program": "our DFT code", "energy_above_hull_meV_per_atom": 11, "magnetic_order_without_4f_moments": "none"}, "notes_on_the_results": {"notes": ["The remaining notes are on the crystal's structure and ground state.", "The crystal lies 11 meV per atom above another structure of this formula, one built by analogy with a form of Tm₂S₃, in space group Ia-3."]}, "run_times": {"this_property": ["Our DFT code, r²SCAN single point with band energies, 6 runs (30 atoms, 16 k-points): from 17 s (bands at 28 k-points) to 66 s (bands at 320 k-points) on 16 vCPUs (AMD EPYC), summing to 4.7 min.", "BoltzTraP2, band interpolation and Boltzmann transport (30 atoms, 6 bands, 504 irreducible k-points): 10 s on 4 vCPUs (Intel Xeon).", "Together these used 76 vCPU-minutes."]}}